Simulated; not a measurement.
{"title": "the first reaction of F₂ near the Si–O back bond of (*O)₂(*SiH)SiH, on Si(100)-(2×1), with one H on each dimer atom", "sort": "an etchant's first reaction at a bond", "process": "chemical etching, by neutral molecules or atoms in a vacuum, with no ions, light or solvent", "equation": "the surface + F₂(g) → F (on a further Si45 and a further Si53) + F (on a further Si48), with the surface's Si36–Si48 and Si45–Si53 parted", "notation": "A star marks an atom that is bound to the rest of the solid, a dot a dangling bond, and (g) one molecule or atom in the gas.", "surface": "Si(100)-(2×1), with one H on each dimer atom. An O atom was put into each of two of the reacting atom's bonds to the solid.", "molecules": ["F₂, fluorine"], "method": {"slab": "The slab was cut from the bulk crystal, with 7 atomic layers and an H-capped back. The lowest 2 layers and their H are held. For this record DFT relaxed all but the 32 held atoms of the slab's 82 (Si₅₆H₂₄O₂), in a periodic cell of 10.87 by 10.87 Å at 90° (1.18 nm²) that is 25 Å high. The cell's sides and the held atoms' places were set beforehand, with our DFT code, another plane-wave PAW code.", "dft": "Plane-wave PAW DFT in VASP 6.6.1, with a cutoff of 500 eV, a 2×2 mesh of k-points shifted from Γ by 0.5 and 0.5 of a step, Gaussian smearing of 0.01 eV and a dipole correction. Each gas is one molecule in a box, at the same cutoff. The PAW datasets are VASP's F_GW_new, H_GW, O_GW_new and Si, whose projectors are applied in real space on slabs. Structures were converged on r²SCAN+rVV10's own forces, to 0.03 eV/Å unless a doubt says otherwise, by our optimiser, in which a learned potential only chooses the next point. Each energy is then a single point from a fresh start, with its total moment held at a whole number. Where a closed shell on a slab had orbitals that polarise easily, or a narrow gap, a start with opposed moments was tried too, and a triplet if that won, if the gap was narrow or, in r²SCAN+rVV10, if one atom had filled and empty levels close together. A molecule with a small gap was tried at other total moments. Other methods began from r²SCAN+rVV10's moments, and on a slab kept an open shell's total. The lowest state is given, and that search can miss a lower one. The values in HSE06-D3(BJ), rev-vdW-DF2 and RPBE are such single points on r²SCAN+rVV10's structures, and not those methods' own minima or saddles. RPBE has no dispersion term, so can put a state that dispersion binds, as it does a large adsorbed molecule, far too high. Short launches in RPBE start each run, seed its spins, and print the charges of r²SCAN+rVV10's orbitals, which they then hold still. Their energies and forces, of which VASP can warn, aren't used. HSE06's exact exchange is on VASP's coarser grid (PRECFOCK = Fast), which by an estimate puts about 1% of such cases off by 0.02 to 0.05 eV, or over 10% of a small value.", "search": "Paths were searched with the potential PET-MAD (PET-MAD-S 1.6, learned from r²SCAN without spin), with D3(BJ) added. From 5 choices of reacting atoms it relaxed 80 poses with the bonds half made, tried to climb from 16 of them to saddles, and drove the bonds from 10 other starts, and found 10 paths, repeats included. The choices were of these sorts: end on; side on. One of the lowest paths was then tried in DFT. A lower path, or another reaction altogether, may exist. Any barrier between the gas and the path's start wasn't searched for in DFT. Beside those counts, a second search from 40 new starts, with another learned potential, offered DFT no further path. Paths that begin after some other reaction were refused.", "zero_point_terms": "They are harmonic, from the vibrations of 6 atoms at and around the reacting bonds, with all the others held. DFT's are from central differences of 0.03 Å, which soften the turning of an X–H, so that a free H₂'s or HF's reads up to about 200i cm⁻¹. "}, "known_errors": ["Where 17 saddles from the same search were set against experiments, mostly for small molecules on silicon and metals, r²SCAN+rVV10's energy from the gas was off by 0.38 eV on average (70% of their mean size), and too low in 16. Against seven measured activation energies of eliminations from silanes, halodisilanes and germanes in the gas, r²SCAN+rVV10 with zero-point terms was off by 0.18 eV on average (8%), and missed our mark on the changes between like reactions (0.28 eV off, or about 100% of their mean size). On those molecules ωB97M-V (7%) and CCSD(T) (5%) met our marks. The highest step of one atom's removal didn't predict the measured activation energies of eight whole etches of Si and SiO₂, and missed our mark. Three of those, all by halogens or their atoms, had a stage for which no path to a stable product was found, and the other five were off by 0.8 eV on average (about 80%). These checks, and any counts of repeated searches, are from calculations in our DFT code, another code. The quickest 26 of 28 steps that were searched afresh in both codes had the same sort of outcome, though in one a search found only a part of the path. Their r²SCAN+rVV10 barriers and other energies differed by a mean 0.018 eV (under 2%), and by at most 0.05 eV but for two reaction energies (0.13 and 0.28 eV), whose searches probably found different products. The other 2 weren't compared.", "In a random 44 steps with a whole barrier, a harder search from another seed moved that by a mean 0.04 eV (3%), and lowered no highest saddle by over 0.05 eV, but in two it found only a barrier 0.3 or 0.5 eV (5 or 48%) higher. Of eight with a partial or stray path, it lowered one by 1.05 eV (75% of those barriers' mean). Of 11 with no barrier, it gave a saddle in one. ", "Energies are electronic ones, extrapolated to no smearing, with no zero-point, thermal or entropy terms and no spin–orbit coupling. They hold for this slab and coverage, and the slab's size wasn't varied for this case.", "Only this bond was searched, so the etchant may react more easily at another. "], "doubts": ["This is the flat monohydride, whereas a wafer that was last cleaned in HF is rougher and richer in H.", "Some of these results are doubtful; see the notes after them."], "reacting_bonds": {"mechanism_searched": "A search for the cleavage of just this bond found no path from the whole etchant and surface. So this one asked only for one F–F bond's parting beside it, and the equation tells what followed.", "how_the_search_began": "end on", "bonds_to_break": ["F83–F84"], "pairs_that_the_search_drew_together": ["O81–F83"]}, "outcome": "No barrier was found along this path. DFT followed it downhill to the reacted state. It starts 0.07 eV below the reactants apart, with the gas's nearest atom 2.9 Å from one of the surface's.", "values": [{"quantity": "barrier from the path's start to its end", "definition": "No saddle was found, in r²SCAN+rVV10. The other methods didn't test that.", "eV": {"r²SCAN+rVV10": 0.0}}, {"quantity": "reaction energy", "definition": "The energy of the path's end less that of the reactants apart. It's negative where the step releases energy. The product is the minimum in which this path ends, and may not be the lowest.", "eV": {"r²SCAN+rVV10": -5.6, "HSE06-D3(BJ)": -5.37, "rev-vdW-DF2": -5.38, "RPBE": -4.59}, "agreement": "The slab's 3 methods with dispersion agree on the sign, and span 0.23 eV, or 4% of r²SCAN+rVV10's value. RPBE, without dispersion, has the same sign as r²SCAN+rVV10.", "zero_point_term_to_add_eV": {"r²SCAN+rVV10": 0.05}}], "states": {"about": "All of these are r²SCAN+rVV10's, unless a key names another method. An atom's number is its place in the cell, and a bonded neighbour is any atom within about 1.3 times the sum of the covalent radii, which at a saddle can be a mere contact. Energies count from the surface before the step, with any arriving gas far away. Stiff vibrations are the harmonic ones above 1300 cm⁻¹, of the atoms around the reacting bonds alone. A slab's gap and edges are those of the whole thin slab at its k-points, surface states and underside included, so they aren't the material's own. Those points omit Γ, so they can overstate even the slab's gap, and serve only to compare states. Where a molecule has no bound empty level, its LUMO is a state of its box. The dipole is the whole cell's, and is positive where its positive end is on top. Bader's charges are left out where their basins were doubtful, and on a slab with covalent bonds between like atoms, where their signs can mislead. Hirshfeld's are on another scale, and are usually several times smaller. ", "in_order": [{"state": "the surface before the step", "is": "a minimum", "stiff_vibrations_per_cm": [2225], "bonded_neighbours_Å": {"O81": "Si49 1.62, Si48 1.65"}, "hirshfeld_charges_e": {"O81": -0.3}, "gap_eV": {"r²SCAN+rVV10": 1.78, "HSE06-D3(BJ)": 2.23}, "band_edges_from_the_vacuum_eV": {"r²SCAN+rVV10": {"highest_filled": -5.26, "lowest_empty": -3.48}, "HSE06-D3(BJ)": {"highest_filled": -5.53, "lowest_empty": -3.29}}, "dipole_e_Å": 0.0}, {"state": "the arriving gas", "is": "a molecule of F₂", "lengths_Å": {"F83–F84": 1.4}, "bonded_neighbours_Å": {"F83": "F84 1.40", "F84": "F83 1.40"}, "hirshfeld_charges_e": {"F83": 0.0, "F84": 0.0}, "homo_lumo_gap_eV": {"r²SCAN+rVV10": 4.66, "HSE06-D3(BJ)": 7.13}}, {"state": "the path's start", "is": "no minimum, but the point from which DFT's free relaxation began, as the potential's search placed it", "energy_eV": -0.07, "lengths_Å": {"F83–F84": 1.42, "O81–F83": 3.25}}, {"state": "the path's end", "is": "a minimum", "energy_eV": -5.6, "lengths_Å": {"F83–F84": 2.45, "O81–F83": 4.67}, "stiff_vibrations_per_cm": [2175], "bonded_neighbours_Å": {"O81": "Si49 1.62, Si48 1.65", "F83": "Si53 1.72, Si45 1.85", "F84": "Si48 1.64"}, "hirshfeld_charges_e": {"O81": -0.3, "F83": -0.06, "F84": -0.2}, "gap_eV": {"r²SCAN+rVV10": 1.06, "HSE06-D3(BJ)": 1.46}, "dipole_e_Å": 0.04, "other_bonds_since_the_reactants": "Si45–F83, Si48–F84 and Si53–F83 formed, and Si36–Si48 and Si45–Si53 parted"}]}, "structures": {"about": "Positions in Å of the reacting groups and the atoms that hold them, with the vacuum along +z. The minima and saddles are r²SCAN+rVV10's. The slab is periodic in its plane, so two bonded atoms may be printed a cell apart.", "the path's start": "Si45 -1.42 6.87 13.70; Si48 1.25 3.85 13.76; Si49 3.45 4.71 15.72; Si53 -3.20 5.97 14.94; O81 1.96 4.44 15.12; F83 0.52 4.76 18.01; F84 0.69 3.83 19.07", "the path's end": "Si45 -1.22 7.09 13.51; Si48 0.66 4.09 14.67; Si49 3.42 4.78 15.64; Si53 -3.78 5.85 15.23; O81 1.88 4.30 15.77; F83 -2.18 6.44 14.95; F84 -0.56 4.71 15.56"}, "notes_on_the_results": {"doubts": ["By the path's end, Si36–Si48 and Si45–Si53 parted too. The search didn't ask for that, and the energies include it."]}, "run_times": ["relaxations with the learned potential PET-MAD and D3(BJ) (82 atoms): 81 s on 8 vCPUs (AMD EPYC).", "r²SCAN+rVV10 relaxation in VASP, with the learned potential PET-MAD choosing the steps (82 atoms): 708 s on 16 vCPUs (AMD EPYC).", "r²SCAN+rVV10 single point in VASP, after a rough start in RPBE, 5 runs (82 to 84 atoms): 239 to 6,675 s each on 32 vCPUs (AMD EPYC).", "search for the lowest product with the learned potential PET-MAD and D3(BJ), 2 runs (84 atoms): 303 to 360 s each on 16 vCPUs (AMD EPYC).", "search for the step's paths with the learned potential PET-MAD and D3(BJ), 2 runs (84 atoms): 1,024 to 5,131 s each on 16 vCPUs (AMD EPYC, Intel Xeon).", "starts for a second search with the learned potential PET-MAD and D3(BJ), 2 runs (84 atoms): 301 to 397 s each on 8 vCPUs (AMD EPYC).", "searches for saddles and their ends with a learned potential, and not DFT, 2 runs (84 atoms): 222 to 257 s each on one shared H100.", "r²SCAN+rVV10 relaxation in VASP, with the learned potential PET-MAD choosing the steps, 2 runs (82 to 84 atoms): 222 to 333 s each on 32 vCPUs (AMD EPYC, Intel Xeon).", "r²SCAN+rVV10 relaxation of a molecule in VASP, with the learned potential PET-MAD choosing the steps (2 atoms): 123 s on 8 vCPUs (AMD EPYC).", "r²SCAN+rVV10 single point of a molecule in VASP, after a rough start in RPBE (2 atoms): 95 s on 8 vCPUs (AMD EPYC).", "rev-vdW-DF2 single point of a molecule in VASP, after a rough start in RPBE (2 atoms): 82 s on 8 vCPUs (AMD EPYC).", "RPBE single point of a molecule in VASP, after a rough start in RPBE (2 atoms): 48 s on 8 vCPUs (AMD EPYC).", "HSE06-D3(BJ) single point of a molecule in VASP, after a rough start in RPBE (2 atoms): 30 s on 8 vCPUs (AMD EPYC).", "rev-vdW-DF2 single point in VASP, after a rough start in RPBE, 3 runs (82 to 84 atoms): 195 to 347 s each on 16 vCPUs (AMD EPYC, Intel Xeon).", "RPBE single point in VASP, after a rough start in RPBE, 3 runs (82 to 84 atoms): 150 to 206 s each on 16 vCPUs (AMD EPYC, Intel Xeon).", "HSE06-D3(BJ) single point in VASP, after a rough start in RPBE, 3 runs (82 to 84 atoms): 839 to 870 s each on 32 vCPUs (AMD EPYC, Intel Xeon).", "r²SCAN+rVV10 force constants by finite differences in VASP, 4 runs (82 to 84 atoms): 2,267 to 3,537 s each on 32 vCPUs (AMD EPYC, Intel Xeon).", "r²SCAN+rVV10 force constants by finite differences in VASP (2 atoms): 323 s on 8 vCPUs (AMD EPYC).", "r²SCAN+rVV10 search for saddles and their ends in VASP, with the learned potential PET-MAD choosing the steps (84 atoms): 7,644 s on 32 vCPUs (Intel Xeon).", "search for open lines to the bond with the learned potential PET-MAD and D3(BJ) (84 atoms): 569 s on 16 vCPUs (AMD EPYC).", "search for an intact product with the learned potential PET-MAD and D3(BJ) (84 atoms): 450 s on 16 vCPUs (AMD EPYC)."]}